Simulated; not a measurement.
{"formula": "LuSBr", "space_group": "Pmmn", "property": "orbital make-up of the electronic states", "method": {"name": "r²SCAN+rVV10, with Löwdin's projections of the states", "program": "our DFT code", "known_error": "In our tests on 61 crystals, our DFT code and VASP agreed within 0.05 eV on a centre and 1 point on a share nine times in ten, but another choice of orbitals often changes a share by 10 to 60% of itself, and typically moves a centre by 0.1 eV, or by 0.3 for an early metal's d and 0.7 for a metal's p."}, "notes": ["Our DFT code projects the states on free atoms' orbitals, made orthogonal by Löwdin's method, and our own script averages over energy, so counts and shares are approximate.", "A shell's centre is the mean energy of the middle 80% of its filled states, over all its element's atoms, and its marks are the means around their 10% and 90% points. Its count includes its share of the bonds, so a formally empty shell has one too.", "Energies are from the valence-band top, and states are counted down to −12 eV, or −17 for Lu 5d, S 3p and Br 4p. A shell may have gaps between its marks, so its centre is a mean and needn't be a level. Weight in a distant band can pull a mark far out, and the centre too.", "The shares of the highest filled and the lowest empty state are means over any states that are degenerate with them. Those within 0.3 eV can differ, since a flatter band nearby can outweigh that state.", "The rest of the states lies in shells that aren't named, such as most elements' outer s, or in no orbital, as between the atoms. Most metals' empty p shells aren't projected on, so their neighbours' counts and shares take in part of that weight.", "The d shell of Lu is wide enough to take in part of the neighbours' states, so its weight in the filled states can be too high.", "r²SCAN puts Lu's filled 4f levels too high, so their centre is too shallow, and their share of the highest filled states can be too high.", "These states are calculated without spin–orbit coupling, which would split Br 4p and Lu 4f.", "The remaining notes are on the crystal's structure and ground state.", "The gap in r²SCAN+rVV10 is typically 20 to 30% too narrow, by our tests."], "caution": "The crystal's structure or ground state is in some doubt; see the notes after the results.", "structure": {"origin_choice": 2, "cell": {"a": 3.928, "b": 5.26, "c": 7.991}, "sites": [["Lu", "2a", 0.25, 0.25, 0.1355], ["S", "2b", 0.25, 0.75, 0.0922], ["Br", "2b", 0.25, 0.75, 0.6246]], "relaxed_in": "r²SCAN+rVV10", "starting_structure": "a calculated one from the Materials Project"}, "values": {"filled_shells": {"Lu 5d": {"electrons_per_atom": 1.8, "centre_eV": null, "lower_mark_eV": null, "upper_mark_eV": -1.1}, "Lu 4f": {"electrons_per_atom": 14.0, "centre_eV": -3.6, "lower_mark_eV": -3.7, "upper_mark_eV": -3.5}, "S 3p": {"electrons_per_atom": 4.7, "centre_eV": -1.76, "lower_mark_eV": -3.5, "upper_mark_eV": -0.5}, "Br 4p": {"electrons_per_atom": 5.3, "centre_eV": -1.9, "lower_mark_eV": -3.1, "upper_mark_eV": -0.8}}, "shares_within_0.3_eV_of_the_valence_band_top_percent": {"S 3p": 62, "Br 4p": 30, "Lu 5d": 4, "Lu 4f": 3, "the rest": 1}, "shares_within_0.3_eV_of_the_conduction_band_bottom_percent": {"Lu 5d": 77, "S 3p": 8, "Br 4p": 6, "the rest": 9}, "shares_of_the_highest_filled_state_percent": {"S 3p": 79, "Br 4p": 16, "Lu 4f": 3, "the rest": 1}, "shares_of_the_lowest_empty_state_percent": {"Lu 5d": 73, "S 3p": 8, "Br 4p": 2, "the rest": 17}}, "ground_state": {"method": "r²SCAN+rVV10", "program": "our DFT code", "energy_above_hull_meV_per_atom": 0, "magnetic_order": "none"}, "notes_on_the_results": {"notes": ["Part of Lu 5d lies far down, among the s bands, which pull its lower mark down to −12.2 eV, and can pull its centre too, which comes out at −3.55 eV, so neither is given as a value.", "The remaining notes are on the crystal's structure and ground state.", "Learned potentials relaxed some other structures of this formula and put them higher, and DFT didn't calculate them, so one may still be lower."]}, "run_times": {"this_property": ["Our DFT code, r²SCAN+rVV10 single point with density of states (6 atoms, 140 k-points, 1,078-point k-mesh for the density of states): 15 s on 16 vCPUs (AMD EPYC)."]}}